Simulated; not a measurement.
{"property": "adsorption energy", "adsorbate": "MeOH", "adsorbate_name": "methanol", "adsorbate_formula": "CH4O", "surface": "bare Nb(110)", "series": ["Adsorption of water and the alcohols, ROH, on bare Nb(110), changing the group R", "Adsorption of MeOH on the close-packed faces of bare metals, changing the metal"], "definition": "The energy of the slab with one adsorbate, less those of the relaxed clean slab and the free adsorbate, so that a negative one means binding. It has no zero-point, thermal or spin–orbit term.", "method": "Plane-wave PAW DFT, with a dipole correction and Gaussian smearing of 0.2 eV, extrapolated to none. r²SCAN+rVV10 relaxed the slabs at a cutoff of 570 eV with a Γ-centred 3×3 mesh. rev-vdW-DF2, vdW-DF2 and RPBE each relaxed the lowest structure and its references again, with no search of its own (so a looser form may be lower in it) and with the slab scaled to its own lattice, at 510 eV (570 for vdW-DF2). The free adsorbate is in a box, at Γ with 0.01 eV of smearing. The DFT code's cutoffs are the middle of a smooth edge, and its single points have its search for lower electronic states. The slab's runs have no spin.", "slab": "The slab was cut from the bulk crystal, with 4 atomic layers. The lowest 2 are held at the bulk's places. Its cell has 64 Nb, and one adsorbate on one side, which is 0.81 per nm².", "search": "The learned potential PET-MAD with D3 and another learned potential proposed poses from 208 starts and 48 further moves. DFT took a few steps in 10 trials, and went on to relax 5. The search was for the whole molecule, and didn't look for its reactions, whose products may lie much lower. Starts were put in contact, so a barrier may lie between the gas and a structure here.", "known_errors": "Against 16 measured energies of NH₃ and small organic molecules on Cu, Ag, Au and Pt, r²SCAN+rVV10 failed our check. It missed them by 0.22 eV on average (31% of their mean), always binding too strongly, and changes between like cases by 0.22 eV (42%). The other methods' errors in the energies were 11% in rev-vdW-DF2, 34% in vdW-DF2 and 55% in RPBE (4 cases). Against the RPA on its own structures, on Cu, Ru, Mo and TiN, r²SCAN+rVV10 bound molecules more strongly by 0.42 eV on average (44%, in 38 cases), and atoms and radicals by 0.45 eV (12%, in 17). rev-vdW-DF2 did so by 21% and 13%. In 70 random cases, two searches that were at least as thorough as this one differed by over 0.05 eV in five (by up to 1.2 eV, or about 50%), and in a sixth only one of them found a minimum with the molecule whole. So a lower structure is missed in a few per cent or more. In 25 cases, 1.3 to 2 times the area moved the energy by 0.02 eV on average (1%), and 0.19 at most. On ten metallic faces two more held layers moved CO's and O's energies by 0.06 eV on average (2%), and by 0.13 at most.", "adsorption_energy_eV": {"r²SCAN+rVV10": -1.05, "rev-vdW-DF2": -0.88, "vdW-DF2": -0.69, "RPBE": -0.32}, "agreement": "The 4 functionals agree on the sign. They span 0.73 eV, or 70% of r²SCAN+rVV10's value.", "lower_product_from_another_start": {"about": "So in r²SCAN+rVV10 the whole adsorbate is at best metastable. The barrier to this wasn't calculated and may be high, and other products may lie lower.", "binding": "It is split into CH3O (bonded to the surface's Nb) and H (bonded to the surface's Nb). Within the adsorbate 1 O–H bond opened.", "energy_from_the_same_zero_eV": {"r²SCAN+rVV10": -2.94, "rev-vdW-DF2": -3.14, "vdW-DF2": -2.98, "RPBE": -1.83}}, "log10_of_the_desorption_rate_per_s": {"about": "Only an estimate, which takes the binding energy for the barrier. Its prefactor of 1e15 per second is assumed, and could be off by two or three powers of ten. Each 0.1 eV of error in the energy is about another, and r²SCAN+rVV10 mostly binds too strongly, so the true rate is probably higher, and may lie outside the range. A reaction may come first.", "150 °C": {"r²SCAN+rVV10": 2, "range_over_the_functionals": [2, 11]}, "300 °C": {"r²SCAN+rVV10": 6, "range_over_the_functionals": [6, 12]}}, "in_r²SCAN+rVV10": {"geometry": {"about": "A bond here is a distance within 0.4 Å of the sum of two covalent radii, or 0.3 Å with H.", "binding": "Its O is bonded to 2 Nb of the surface.", "bonds_to_the_surface": {"adsorbate O (which had bonds to 1 C and 1 H) to surface Nb": {"ang": [2.41, 2.43], "bond_index_ICOBI": [0.19, 0.18]}}, "height_of_its_lowest_O_over_the_outermost_Nb_ang": 1.99, "its_most_changed_bonds_free_and_adsorbed_ang": {"C–O": [[1.42, 1.462]], "O–H": [[0.96, 0.977]], "C–H": [[1.095, 1.089], [1.095, 1.089], [1.088, 1.089]]}, "angles_free_and_adsorbed_deg": {"at its bonded O": [[108.1], [110.0]]}, "largest_move_in_the_slab_but_for_H_ang": {"Nb": 0.11}, "shortest_distance_to_its_periodic_images_ang": 8.71}, "parts_of_the_energy_eV": {"straining_the_slab": 0.09, "straining_the_adsorbate": 0.05, "joining_the_two_in_those_shapes": -1.19}, "rVV10's_term_within_the_whole_eV": -0.23, "bader_charges_e": {"net_on_the_adsorbate's_atoms": -0.09, "at_its_closest_bonds_before_and_after": {"adsorbate O (which had bonds to 1 C and 1 H)": [-1.11, -1.24], "surface Nb": [-0.11, 0.08]}}, "dipole_of_the_free_adsorbate_debye": 1.6, "work_function_clean_and_covered_eV": [4.67, 3.95], "d_band_centre_of_the_clean_site_from_the_fermi_level_eV": {"Nb": 0.98}, "vibrations": {"about": "Harmonic and unscaled. The slab is fixed but for atoms bonded to the adsorbate (unless 6.5 or more times as heavy as their partner), so some modes are partly the slab's. The zero-point change is with all of it fixed. The adsorbed list has only modes with over 12% of their kinetic energy on the adsorbate. Modes against the surface are rough, and those under 100 cm⁻¹ aren't listed.", "free_per_cm": [3829, 3113, 3035, 2982, 1507, 1494, 1472, 1373, 1172, 1082, 1041, 301], "adsorbed_per_cm": [3484, 3138, 3124, 3025, 1478, 1468, 1439, 1284, 1160, 1045, 922, 496, 252, 206, 193, 130, 117, 108, 106], "change_of_zero_point_energy_on_adsorption_eV": 0.03}, "other_relaxed_structures": [{"binding": "Its O is bonded to 1 Nb of the surface.", "closest_bonds": ["adsorbate O (which had bonds to 1 C and 1 H) to surface Nb, 2.26 Å"], "energy_from_the_same_zero_eV": -0.93}], "structure": {"about": "In Å, from the slab's nearest atom, with z along the outward normal.", "cell_ang": [[11.411, 0.0, 0.0], [-3.804, 10.758, 0.0], [0.0, 0.0, 24.0]], "adsorbate": ["C -1.24 1.12 3.11", "O -0.43 1.39 1.93", "H -0.84 0.23 3.61", "H -1.21 1.99 3.76", "H -2.25 0.94 2.76", "H 0.50 1.56 2.18"], "nearest_atoms_of_the_slab": ["Nb 0.00 0.00 0.00", "Nb -1.04 2.74 0.00", "Nb 1.96 2.71 -0.13", "Nb -2.97 0.04 -0.13", "Nb 2.83 0.02 -0.07", "Nb -3.86 2.74 -0.07", "Nb 0.92 1.36 -2.28", "Nb -1.94 1.38 -2.28", "Nb 0.90 5.40 -0.08", "Nb -5.73 0.01 -0.08"]}}, "as_the_other_functionals_relaxed_it": {"rev-vdW-DF2": {"lattice_longer_by_percent": 0.0, "bond_from_its_O_to_Nb_ang": 2.42}, "vdW-DF2": {"lattice_longer_by_percent": 2.6, "bond_from_its_O_to_Nb_ang": 2.53}, "RPBE": {"lattice_longer_by_percent": 1.1, "bond_from_its_O_to_Nb_ang": 2.53}}, "orbital_levels_from_the_vacuum_eV": {"about": "An empty level within 1.2 eV of the vacuum is left out.", "r²SCAN+rVV10": {"free_adsorbate": {"highest_filled": -6.6}}}, "runs_below": "They are those on the slab with its adsorbate, and any that ran out of memory. The references' had like inputs, and are left out with their warnings. The first steps were stopped after six on purpose, which the DFT code can call a failure.", "run_times": ["relaxations with a learned potential, and not DFT (70 atoms): 24 s on one shared H100.", "search for poses with the learned potential PET-MAD-S 1.6.0 and D3 (70 atoms): 716 s on 16 vCPUs (AMD EPYC).", "r²SCAN+rVV10 first steps from several poses in the DFT code, 3 runs (70 atoms): 867 to 2,745 s each on 8 vCPUs (Intel Xeon).", "r²SCAN+rVV10 relaxation, 5 runs (70 atoms): 173 to 1,268 s each on 8 vCPUs (AMD EPYC, Intel Xeon).", "r²SCAN+rVV10 forces at displaced structures, for vibrations, in the DFT code (70 atoms): 9,153 s on 8 vCPUs (Intel Xeon).", "run in the DFT code that needed more memory: 831 s on 8 vCPUs (Intel Xeon).", "r²SCAN+rVV10 single point (70 atoms): 286 s on 16 vCPUs (AMD EPYC).", "r²SCAN+rVV10 single point, 2 runs (70 atoms): 610 s each on 8 vCPUs (Intel Xeon).", "rev-vdW-DF2 relaxation, 2 runs (70 atoms): 531 to 554 s each on 8 vCPUs (AMD EPYC, Intel Xeon).", "rev-vdW-DF2 single point, 2 runs (70 atoms): 185 to 191 s each on 8 vCPUs (Intel Xeon).", "vdW-DF2 relaxation, 2 runs (70 atoms): 560 to 1,081 s each on 8 vCPUs (AMD EPYC, Intel Xeon).", "vdW-DF2 single point, 2 runs (70 atoms): 134 to 266 s each on 8 vCPUs (AMD EPYC, Intel Xeon).", "RPBE relaxation, 2 runs (70 atoms): 306 to 935 s each on 8 vCPUs (Intel Xeon).", "RPBE single point, 2 runs (70 atoms): 85 to 160 s each on 8 vCPUs (AMD EPYC, Intel Xeon)."]}